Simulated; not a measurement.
{"formula": "SrMg2N2", "space_group": "P-3m1", "property": "spin–orbit splittings at the band edges", "method": {"name": "r²SCAN with spin–orbit coupling", "program": "dft", "known_error": "In our tests on 11 semiconductors with no atom heavier than tellurium, r²SCAN's split-off energies were typically 5% under the measured ones (in Carrier and Wei, arXiv:cond-mat/0403409), while its gaps are usually too narrow, and its spin splittings have had only one test against measurement (Sakano et al., arXiv:1205.3005)."}, "notes": ["The bands, and so the gap, were made self-consistent with spin–orbit coupling, with no atom moved.", "The crystal has an inversion, which with time reversal keeps every level twofold, so no band's spins are split.", "The remaining notes are on the crystal's structure and ground state.", "The gap in r²SCAN is typically 20 to 30% too narrow, by our tests."], "structure": {"cell": {"a": 3.611, "c": 6.346}, "sites": [["Sr", "1a", 0, 0, 0], ["Mg", "2d", "1/3", "2/3", 0.3694], ["N", "2d", "1/3", "2/3", 0.7195]], "relaxed_in": "r²SCAN", "starting_structure": "a calculated one from the Materials Project"}, "values": {"r²SCAN_gap_without_the_coupling_eV": 2.42, "r²SCAN_gap_with_the_coupling_eV": 2.41, "valence_top_at": "Γ", "conduction_bottom_at": "Γ", "valence_spin_splitting_meV": 0, "valence_spin_splitting_coefficient_α_eV_Å": 0, "conduction_spin_splitting_meV": 0, "conduction_spin_splitting_coefficient_α_eV_Å": 0}, "ground_state": {"method": "r²SCAN", "program": "dft", "energy_above_hull_meV_per_atom": 0, "magnetic_order": "none"}, "notes_on_the_results": {"notes": ["Without the coupling, the valence edge at Γ has three levels within 13 meV. With it, the second pair of levels there lies 13 meV lower than the first, and the third 36 meV lower. The closest fit to one threefold level has a split-off energy of 28 meV. That doesn't count as a value, since unrelated levels can fit so small an energy by chance.", "Without the coupling, the conduction edge isn't a threefold level that lies clear of the other bands, so it gets no split-off energy."]}, "run_times": {"this_property": ["r²SCAN+SOC single point with band energies (5 atoms, 196 k-points, with a search for the band edges): 7 s on 16 vCPUs (AMD EPYC)."]}}